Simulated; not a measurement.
{"formula": "Ga3Se4", "space_group": "P-43m", "property": "optical response and colour of a metal", "method": {"name": "r²SCAN+rVV10", "program": "dft", "known_error": "In our tests on 21 metals, its reflectance near 633 nm missed the measured one by 4 percentage points in the median, but by 19 to 28 in copper, TiN and AuAl₂, and in an earlier test by 38 in VN."}, "notes": ["The spectrum is that of independent particles, without local fields or spin–orbit coupling. The free electrons' damping isn't calculated, but taken as 0.1 eV. The transitions between bands are smeared by 0.1 eV, and their lifetimes, which would smooth peaks and dips, are left out.", "A reflectance is a flat surface's at normal incidence, and the colour is that of its mirror reflection in daylight. They and ε are means over polarisations. The film is free-standing and has that mean ε, and the sunlight is AM1.5G. The sphere is far smaller than the wavelength, and a value for a range is a mean over photon energy. The dip is the lowest clear local minimum from 390 to 750 nm, and its place is only rough.", "The lowest plasmon is taken as the first energy at which ε₁ rises through zero with an ε₂ under 2, or under 5 if that zero is sharp. The strongest peak of energy loss can lie far higher."], "values": {"unscreened_plasma_energy_of_free_electrons_eV": 3.58, "lowest_plasmon_eV": 1.38, "interband_onset_eV": null, "width_of_clear_window_above_plasmon_eV": 0.0, "reflectance_percent": {"450 nm": 24, "550 nm": 14, "633 nm": 8, "650 nm": 6}, "permittivity_at_633_nm": {"ε1": 3.1, "ε2": 0.41}, "dip_in_reflectance": {"wavelength_nm": 700, "reflectance_percent": 4}, "interband_ε2": {"0.5 eV": 13, "0.75 eV": 4.9, "1 eV": 0.45, "1.25 eV": 0.86, "1.5 eV": 2.1, "2 eV": 0.21, "3 eV": 2.7, "5 eV": 8.5}, "colour_CIELAB": {"L*": 44, "a*": -3, "b*": -19, "C*": 19}, "sunlight_absorbed_by_an_opaque_piece_percent": 66, "daylight_through_a_10_nm_film_percent": 93, "absorption_of_a_small_sphere_in_water_um2_per_um3": {"400 to 700 nm": 2.0, "700 to 1350 nm": 24}, "mean_interband_ε2_from_800_to_2500_nm": 3.3}, "structure": {"cell": {"a": 5.613}, "sites": [["Ga", "3c", 0, 0.5, 0.5], ["Se", "4e", 0.2374, 0.2374, 0.2374]], "relaxed_in": "r²SCAN+rVV10", "starting_structure": "a calculated one from the Alexandria database"}, "ground_state": {"method": "r²SCAN+rVV10", "program": "dft", "energy_above_hull_meV_per_atom": 141, "magnetic_order": "none"}, "notes_on_the_results": {"notes": ["With the transitions between bands, the lowest plasmon lies at 1.38 eV, where the mean ε₁ rises through zero and ε₂, with the free electrons' part, is 1.8.", "Up to 8 eV, the mean ε₂ of the transitions between bands has local peaks of 2.2 at 1.5 eV, 12 at 4.7 eV and 12 at 5.9 eV. It is already over 1 at 0.3 eV, the lowest energy that is looked at, so no onset is given. But it falls under 1 higher up. Counting only energies below 5 eV, it stays there longest from 1.70 eV, and that stretch ends at 2.82 eV. It is over 1 at the plasmon, so no clear window, in which it would stay under 1, opens there.", "Between 0.5 and 5 eV, a small sphere of it in water absorbs with its most prominent peak at 1.18 eV, where its cross-section for each volume is 82 μm² per μm³ and ε is −3.4 + 1.5i. The sphere's plasmon needs ε₁ near −3.5 and a small ε₂."]}, "run_times": {"this_property": ["r²SCAN+rVV10 single point with independent-particle optics (7 atoms, 500 k-points, 50 empty bands): 6.0 min on 4 vCPUs (AMD EPYC)."]}}